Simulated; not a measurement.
{"formula": "Ca2Co", "space_group": "I4/mmm", "property": "optical response and colour of a metal", "method": {"name": "r²SCAN", "program": "dft", "known_error": "In our tests on 21 metals, its reflectance near 633 nm missed the measured one by 4 percentage points in the median, but by 19 to 28 in copper, TiN and AuAl₂, and in an earlier test by 38 in VN."}, "notes": ["The spectrum is that of independent particles, without local fields or spin–orbit coupling. The free electrons' damping isn't calculated, but taken as 0.1 eV. The transitions between bands are smeared by 0.1 eV, and their lifetimes, which would smooth peaks and dips, are left out.", "A reflectance is a flat surface's at normal incidence, and the colour is that of its mirror reflection in daylight. They and ε are means over polarisations. The film is free-standing and has that mean ε, and the sunlight is AM1.5G. The sphere is far smaller than the wavelength, and a value for a range is a mean over photon energy. The dip is the lowest clear local minimum from 390 to 750 nm, and its place is only rough.", "These are the figures of the magnetic order that is given, and can change much with that order. The plasma energy and colour can be far off if the moments are false. Local fields would change ε most for light polarised perpendicular to its layers.", "The lowest plasmon is taken as the first energy at which ε₁ rises through zero with an ε₂ under 2, or under 5 if that zero is sharp. The strongest peak of energy loss can lie far higher.", "The remaining notes are on the crystal's structure and ground state.", "r²SCAN puts the magnetic metals Cr, Fe and Co too low in energy beside many of their compounds, so one that has been made can seem unstable, most of all where that element is among its competing phases.", "r²SCAN can give a metal moments that are too large, or that the real one lacks, and can choose the wrong order."], "caution": "The crystal's structure or ground state is in some doubt; see the notes after the results.", "values": {"unscreened_plasma_energy_of_free_electrons_eV": 1.31, "least_unscreened_plasma_energy_over_polarisations_eV": 0.99, "polarisation_of_plasmon_and_onset": "across c", "lowest_plasmon_eV": 7.36, "interband_onset_eV": null, "reflectance_percent": {"450 nm": 55, "550 nm": 48, "633 nm": 54, "650 nm": 55}, "permittivity_at_633_nm": {"ε1": -3.8, "ε2": 14}, "dip_in_reflectance": {"wavelength_nm": 550, "reflectance_percent": 47}, "interband_ε2": {"0.5 eV": 4.0, "0.75 eV": 28, "1 eV": 41, "1.25 eV": 30, "1.5 eV": 19, "2 eV": 13, "3 eV": 5.8, "5 eV": 3.1}, "plasmonic_quality_−ε1/ε2_at_633_nm": 0.28, "colour_CIELAB": {"L*": 76, "a*": 2, "b*": -3, "C*": 4}, "sunlight_absorbed_by_an_opaque_piece_percent": 45, "daylight_through_a_10_nm_film_percent": 34, "width_of_hyperbolic_range_eV": 0.0, "absorption_of_a_small_sphere_in_water_um2_per_um3": {"400 to 700 nm": 28, "700 to 1350 nm": 5.7}, "mean_interband_ε2_from_800_to_2500_nm": 27}, "structure": {"cell": {"a": 3.624, "c": 12.796}, "sites": [["Ca", "4e", 0, 0, 0.372], ["Co", "2a", 0, 0, 0]], "relaxed_in": "r²SCAN", "starting_structure": "a guess, made by putting other elements into a structure that a learned potential had relaxed, and scaling its cell"}, "ground_state": {"method": "r²SCAN", "program": "dft", "energy_above_hull_meV_per_atom": 260, "magnetic_order": "antiferromagnetic"}, "notes_on_the_results": {"notes": ["The free electrons' plasma energy is 1.31 eV (1.4 across c and 1.0 along c). The plasmon is given for light polarised across c, where the crystal conducts best. That polarisation's ε₁ first rises through zero at 0.28 eV, but with an ε₂ of 11 that is too damped to count as a plasmon. The lowest zero that is sharp, or has little loss, is the plasmon at 7.36 eV. By axis, the lowest plasmons are: 7.36 eV (a zero at 0.28 eV is too damped) across c and 3.10 eV (a zero at 0.15 eV is too damped) along c.", "Up to 8 eV, the mean ε₂ of the transitions between bands has local peaks of 42 at 1.0 eV, 3.6 at 5.3 eV and 2.4 at 7.6 eV. For light polarised across c, the ε₂ of the transitions between bands is already over 1 at 0.3 eV, the lowest energy that is looked at, so no onset is given. A clear window, in which it stays under 1 just above the plasmon, is looked for only where the plasmon lies under 5 eV.", "At 633 nm, depending on the polarisation, it reflects 57% across c and 47% along c, a contrast of 10 points.", "Between 0.5 and 5 eV, a small sphere of it in water absorbs with its most prominent peak at 4.24 eV, where its cross-section for each volume is 131 μm² per μm³ and ε is −2.6 + 2.7i for the polarisation that absorbs most. The sphere's plasmon needs ε₁ near −3.5 and a small ε₂.", "From 1.36 eV to 1.67 eV, ε₁ is negative for one polarisation and positive for another, and that is the widest of several such stretches. But to count as hyperbolic it has to be larger in size than ε₂ in both, and no such range is 0.05 eV wide. Within that stretch it comes nearest at 1.52 eV, where ε is 6.9 + 20i across c and −11 + 15i along c.", "The remaining notes are on the crystal's structure and ground state.", "Another structure of this formula, one from OQMD in space group C2/m, lies 155 meV per atom below the crystal."]}, "run_times": {"this_property": ["r²SCAN single point with independent-particle optics (6 atoms, 512 k-points, 128-point k-mesh for the optics, 115 bands, k·p interpolation between the k-points, spin-polarised): 1.8 min on 4 vCPUs (Intel Xeon)."]}}